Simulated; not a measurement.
{"formula": "Y2Ir3CuP4", "space_group": "P-4m2", "property": "plasma frequency and Fermi velocity", "method": {"name": "r²SCAN", "program": "The DFT code and BoltzTraP2 26.3.1", "known_error": "In our tests on 28 metals, its plasma frequencies missed the measured ones by 13% in the median and were mostly too high, most of all in the magnets Fe and FeSn, at 1.7 and 2.6 times the measured."}, "notes": ["BoltzTraP2 interpolated the bands from 798 irreducible k-points. The sums over the Fermi surface are at 300 K, without spin–orbit coupling. The plasma frequency is Drude's, unscreened. All electrons are taken to have one mean free path λ, which isn't calculated. Correlations that make electrons heavier are left out."], "values": {"plasma_frequency_eV": 4.11, "rms_fermi_velocity_1e5_m_per_s": 5.21, "resistivity_times_mean_free_path_1e-16_ohm_m2": 16.6, "lowest_plasma_frequency_eV": 2.59, "highest_plasma_frequency_eV": 4.69, "resistivity_times_mean_free_path_along_best_axis_1e-16_ohm_m2": 12.6, "resistivity_times_mean_free_path_along_worst_axis_1e-16_ohm_m2": 43.8}, "structure": {"cell": {"a": 4.132, "c": 9.419}, "sites": [["Y", "2g", 0, 0.5, 0.255], ["Ir", "1a", 0, 0, 0], ["Ir", "2g", 0, 0.5, 0.6139], ["Cu", "1b", 0.5, 0.5, 0], ["P", "1c", 0.5, 0.5, 0.5], ["P", "1d", 0, 0, 0.5], ["P", "2g", 0, 0.5, 0.8638]], "relaxed_in": "r²SCAN", "starting_structure": "a calculated one from the Alexandria database"}, "ground_state": {"method": "r²SCAN", "program": "dft", "energy_above_hull_meV_per_atom": 101, "magnetic_order": "none"}, "notes_on_the_results": {"notes": ["The plasma frequency is 4.69 eV in the ab plane and 2.59 along c, with a root mean square of 4.11. On their own k-mesh, these sums have 0.38 states per eV and atom at the Fermi level.", "The resistivity times λ is 12.6 × 10⁻¹⁶ Ω m² in the ab plane and 43.8 along c, with a harmonic mean of 16.6."]}, "run_times": {"this_property": ["r²SCAN single point with band energies (10 atoms, 294 k-points, bands at 56 k-points): 22 s on 4 vCPUs (Intel Xeon).", "r²SCAN single point with band energies, 6 runs (10 atoms, 294 k-points): from 8 s (bands at 126 k-points) to 39 s (bands at 798 k-points) on 16 vCPUs, summing to 2.0 min.", "BoltzTraP2, band interpolation and Boltzmann transport, 4 runs (10 atoms, 5 bands): from 6 s (56 irreducible k-points) to 12 s (798 irreducible k-points) on 4 vCPUs (AMD EPYC), summing to 33 s.", "Together these used 35 vCPU-minutes."]}}